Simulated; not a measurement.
{"formula": "ScSiSe3", "space_group": "R-3", "property": "point defect", "of": {"defect": "As on Se's site"}, "method": {"name": "r²SCAN+rVV10 supercell at one k-point, searched from several starting structures in PBEsol, corrected for its size, and set against HSE06's band edges", "program": "VASP 6.6.1, with our DFT code for the band edges and the permittivity, and pydefect 0.10.1 for the correction", "known_error": "Twenty-four acceptors' levels were 0.26 eV from measured ones on average, and mostly too deep, and localised holes were up to 0.8 eV too deep; formation energies were 0.5 eV off for Schottky and Frenkel pairs, nearly all in halides, and a like calculation of neutral oxygen vacancies was 0.8 eV off."}, "notes": ["Charges from +1 to −1 were calculated, in a supercell of 50 atoms whose images lie 10.0 Å apart. There, at one mean-value k-point, away from Γ, VASP relaxed nine defect structures with PBEsol, and then, with r²SCAN+rVV10, the best at each charge that the defect held. A relaxation stops, often at its first step in the second functional, once it is predicted to gain under 4 meV more in the first or 8 meV in the second, and that gain is counted. One that runs out of steps may have up to 50 meV left. The size correction (after Kumagai and Oba) uses a static permittivity of 5.7 to 14.7 by axis.", "The remaining notes are on the crystal's structure and ground state.", "The gap in r²SCAN+rVV10 is typically 20 to 30% too narrow, by our tests."], "caution": "Some of these results are doubtful; see the notes after them.", "structure": {"cell": {"a": 6.492, "c": 19.977}, "sites": [["Sc", "6c", 0, 0, 0.1664], ["Si", "6c", 0, 0, 0.4437], ["Se", "18f", -0.0004, 0.34, 0.5857]], "relaxed_in": "r²SCAN+rVV10", "starting_structure": "a guess, made by putting other elements into another crystal's structure, and relaxing or resizing it with learned potentials"}, "values": {"host_band_gap_eV": 2.03, "stable_charges": [1, 0, -1], "transition_levels": [{"charges": "+1/0", "above_valence_band_eV": null, "below_conduction_band_eV": null}, {"charges": "0/-1", "above_valence_band_eV": 1.06, "below_conduction_band_eV": 0.97, "kind": "hole localised at the defect"}], "formation_energy_with_fermi_level_at_valence_band_top_eV": {"+1": 1.01, "0": 1.6, "-1": 2.67}, "formation_energy_with_fermi_level_in_mid_gap_eV": 1.6, "growth_for_these_energies": {"favours_the_defect": "most", "chemical_potentials_from_elements_at_0_K_eV": {"As": -0.2, "Se": -0.74}, "in_equilibrium_with": ["solid Sc₂Se₃ from the Materials Project", "solid SiSe₂ (structure by analogy)", "solid SiAs (structure by analogy)"]}, "unpaired_electrons": {"+1": 0, "0": 1, "-1": 0}}, "ground_state": {"method": "r²SCAN+rVV10", "program": "our DFT code", "energy_above_hull_meV_per_atom": 0, "magnetic_order": "none"}, "notes_on_the_results": {"notes": ["Aligned by the mean electrostatic potential, HSE06's valence-band top lies 0.28 eV below r²SCAN+rVV10's, and its conduction-band bottom 0.29 eV above r²SCAN+rVV10's, whose gap is 1.47 eV with the supercell's settings. Unless it is said below, a deep level stays put while those edges move, so its depth changes by that edge's shift.", "The level (+1/0) isn't settled, since if the localised hole comes out too deep, it comes out too near the valence band. The crossing (+1/−1) doesn't depend on that, and lies 0.83 eV above the valence-band top. At the level (0/−1) the hole is localised on a single As (one with 2 Sc and 1 Si neighbours). Its energy is taken from the orbital that it empties, in the distorted cell with that orbital filled, since r²SCAN would spread it out, and moves with the valence-band top from r²SCAN to HSE06. In our tests holes that spread this far over their neighbours came out 0.2 to 0.3 eV too deep in a cell of the usual size.", "At a charge of −1, it has 1 Si at 2.28 Å and 2 Sc at 2.70 Å, where Se had 1 Si at 2.29 Å and 2 Sc at 2.74 Å. At a charge of +1, it has 2 Si at 2.35 to 2.39 Å and 2 Sc at 2.78 Å, where Se had 1 Si at 2.29 Å and 2 Sc at 2.74 Å, and lies 0.7 Å off the site, and one Se atom has moved 0.9 Å towards the defect's site. At a charge of 0 the defect has the localised hole. 40% of its orbital is on one As, with 18% in all on two Sc, 7% on one Si and 6% on one Se, up to 5.4 Å away. The As's bond to Si, of 2.28 Å, hardly changes, and its 2 bonds to Sc, of 2.70 Å, lengthen by 0.03 Å.", "The following capture's numbers are only for information, and aren't settled, since the carrier is loosely trapped, and in GaN such a one's emission came out 0.8 eV too low. At a charge of 0 the defect can capture an electron from the conduction-band bottom, which frees 0.97 eV. The atoms then move, by 2.3 amu^½ Å in mass-weighted distance, and give 0.26 eV to phonons, so the emission peaks at 0.71 eV. Of that relaxation, 0.08 eV is the correction for the cell's size, mostly for the ions' polarisation beyond it. The motion and its forces are only those within the cell. By the forces that set off that motion, the phonons' mean energy is 34 meV, and so the Huang–Rhys factor is 7.6. That makes the band 0.22 eV wide at half its height in the cold, and 0.29 eV at 300 K. The two states' parabolas cross 0.50 eV up, which is the classical barrier to capture without light. Any error in HSE06's gap passes into these energies.", "By this method a hole also traps itself in the perfect crystal, by perhaps 0.15 eV, so no more than the rest of its depth binds it to the defect.", "These numbers aren't settled, and are only for information. Counted from the valence-band top, the runs put the level (+1/0) at 0.59 eV.", "The charge 0 is stable by only 0.24 eV, which is within this method's error, so it may not be stable at all. Only the nearest neighbours are listed, so longer bonds may be left out."]}, "run_times": {"this_property": ["Our DFT code, r²SCAN single point, 2 runs (10 atoms): 7 s (50 k-points) and 13 s (196 k-points) on 4 vCPUs (AMD EPYC).", "Our DFT code, r²SCAN single point with band energies, 4 runs (10 atoms): from 7 s (98 k-points, bands at 4 k-points) to 16 s (50 k-points, bands at 65 k-points) on 4 vCPUs (AMD EPYC), summing to 48 s.", "Our DFT code, HSE06 single point with band energies (10 atoms, 81 k-points, bands at 3 k-points): 13 min on 16 vCPUs (AMD EPYC).", "Our DFT code, r²SCAN DFPT Γ-point phonons, permittivity and Born charges with their ground state (10 atoms, 81 k-points, further k-points of its own for the field's response): 57 s on 16 vCPUs (AMD EPYC).", "pydefect, finite-size charge corrections, 40 runs: 2 to 5 s each on 4 vCPUs, summing to 2.3 min.", "Its runs, timed or not, include those on the perfect crystal, and any on an element, but not those behind its hull of competing phases."]}}